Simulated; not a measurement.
{"material": "amorphous SiO₂/largely crystalline HfO₂ with an oxide layer of 75% Be and 25% Ga", "family": "dipole layers between amorphous silica and largely crystalline hafnia", "design": {"dopant": "Ga", "codopant": "Be", "share": 75}, "added_cations_1e14_per_cm2": {"Be": 5.44, "Ga": 1.81}, "method": "Learned potentials made this structure. NEP89 quenched the two films, and PET-MAD relaxed them, and then, with every mass set to 25 u, melted the middle of the stack at 5000 K, held it at 3200 K for 4.5 ps, cooled it to 1400 K in 9 ps and then to 100 K, and relaxed it. r²SCAN at 500 eV (PAW, Γ point, dipole correction) then relaxed it for up to 12 steps, towards 0.12 eV/Å. Atoms tagged 0 stayed where the potentials put them, and those tagged 2 moved as one body. The undoped stacks' and crystalline oxides' values were calculated beforehand in the DFT code, with the same PAW files. A threshold shift is the vacuum step of a blank, which is the same stack with a layer of HfO₂, less this stack's.", "check_against_measurements": "This method missed its check: for six elements, differences between mean shifts were 0.32 V off, where 0.25 was allowed and predicting no change gives 0.44. That supports a large change's direction, and not its size. The other quantities are unchecked. No measured shift was compared for Be. No measured shift was compared for Ga.", "limits": "There is no silicon channel, gate metal or fixed charge, and the layer was put at the interface by hand. The potentials have no explicit long-range electrostatics. PET-MAD's energies favour large dipoles more than r²SCAN's do, so it probably exaggerates differences between layers. The slab's free faces can set its gap. The melt's height is fixed by an assumed volume for each oxide, which the added thickness mostly repeats.", "note": "This is one small glass. Its step scatters from glass to glass by 0.6 to 1.2 V, depending on the layer, so only the mean of many is a prediction. A state's shares are as the DFT code divides it among the atoms, and another division would give other shares.", "zero_of_the_shifts": "The blank only adds HfO₂ to HfO₂, which should shift nothing, yet its vacuum step lies 0.26 ± 0.05 V from that of the stack with no layer, for an unknown cause. So the zero of these shifts is unsure by about that much, and those from the blank were mostly more negative than the measured ones.", "threshold_shift_of_all_cells_V": {"mean": 0.144, "standard_error": 0.078, "cells": 127, "mean_from_the_stack_with_no_layer": 0.412}, "r2SCAN": {"vacuum_step_hafnia_less_silica_eV": -1.43, "slab_gap_eV": 3.911, "highest_filled_state_shares": {"O": 0.92, "Si": 0.0, "Hf": 0.0, "Be": 0.04, "Ga": 0.03}, "lowest_empty_state_shares": {"O": 0.38, "Si": 0.0, "Hf": 0.61, "Be": 0.01, "Ga": 0.01}, "threshold_shift_V": 0.065, "largest_force_left_eV_per_angstrom": 0.537, "dopants": {"Be": {"effective_coordination_number": 3.22, "oxygen_bond_angstrom": 1.578, "share_of_its_oxygens_on_Si": 0.38, "share_of_its_oxygens_on_Hf": 0.69}, "Ga": {"effective_coordination_number": 4.07, "oxygen_bond_angstrom": 1.861, "share_of_its_oxygens_on_Si": 0.11, "share_of_its_oxygens_on_Hf": 0.67}}, "Si_O_Si_bridges": 43, "oxygens_on_one_Si": 10, "O_O_bonds": 0}, "structure_from_the_learned_potentials": {"cell_angstrom": [10.5, 10.5, 28.0], "elements": "O O O O O Si Si O Si Si Si Si O O O O O O Si O O O Si O Si Si O Si Si O O O O O O Si O O O O Si O O O O Si Si Si O O O Si Si Si O O O O O O O Si O O O Si O O Si Si O O Hf O O O Hf Hf O O O O Hf O O Hf O O Hf O Hf O O O Hf O O O O O Hf Hf O O O O O O O Hf O O O O O O O Hf Hf Hf Hf O O O O O Hf O O Hf Hf O O Hf Hf O O Hf Hf O Hf Hf O O O Be Ga Be O O Be O O O Be O O O Be Be Ga", "tags": "00011101110100101100001110110011101000110001010010101100001001111000111112211211212111211122221112222112222221121112112221112222221211211211122111111111111111111", "positions_angstrom": [[0.65, 7.372, 8.705], [7.923, 1.244, 8.934], [8.606, 9.774, 5.921], [2.637, 2.874, 12.869], [3.06, 10.026, 10.64], [8.081, 6.58, 10.022], [7.054, 9.508, 6.364], [8.509, 6.744, 13.707], [8.164, 2.801, 9.308], [7.225, 6.213, 12.841], [3.577, 5.791, 7.296], [1.776, 9.473, 14.427], [9.646, 9.429, 8.229], [1.666, 3.479, 5.369], [8.979, 7.9, 10.19], [0.365, 2.667, 7.467], [1.081, 4.402, 10.134], [0.889, 6.129, 13.938], [6.63, 6.561, 7.099], [2.725, 1.775, 6.99], [2.504, 6.864, 6.697], [7.392, 6.573, 8.544], [1.482, 1.735, 13.027], [0.525, 9.443, 15.388], [6.884, 3.232, 12.085], [6.426, 0.661, 8.671], [5.613, 0.3, 9.997], [10.106, 4.179, 10.744], [10.016, 9.482, 6.66], [9.395, 3.806, 5.596], [9.589, 2.822, 10.037], [9.086, 5.328, 10.207], [3.569, 4.62, 11.097], [0.58, 0.2, 6.478], [7.028, 3.244, 10.432], [1.262, 1.297, 7.48], [8.175, 3.65, 7.909], [7.003, 2.709, 5.67], [7.069, 6.68, 11.28], [1.912, 6.581, 11.264], [0.353, 3.848, 6.32], [1.536, 0.612, 8.909], [5.041, 6.431, 7.388], [1.1, 1.16, 11.563], [3.737, 4.37, 6.55], [1.872, 6.922, 12.845], [5.783, 1.675, 5.979], [3.136, 2.977, 5.985], [8.466, 9.213, 16.951], [4.432, 2.27, 5.252], [0.647, 6.224, 16.538], [7.929, 3.869, 6.323], [2.369, 5.331, 10.261], [1.544, 0.079, 10.422], [6.676, 9.743, 7.936], [6.801, 7.912, 6.194], [5.627, 1.62, 7.614], [6.175, 0.134, 5.537], [5.919, 6.589, 13.662], [0.434, 5.36, 6.937], [0.163, 8.031, 6.244], [10.221, 8.508, 9.416], [0.549, 9.331, 10.513], [3.994, 2.014, 15.248], [9.191, 1.163, 16.678], [0.928, 6.899, 7.15], [2.892, 5.455, 8.727], [7.207, 5.324, 6.212], [4.329, 0.48, 10.917], [3.822, 3.191, 11.78], [5.278, 3.181, 12.472], [1.653, 8.499, 13.136], [10.463, 2.729, 16.389], [1.58, 0.136, 20.735], [10.324, 8.241, 22.745], [6.871, 4.313, 18.824], [9.594, 6.011, 15.175], [3.327, 1.552, 21.219], [7.715, 2.078, 12.797], [10.271, 1.042, 19.124], [6.828, 0.183, 22.69], [9.549, 4.044, 15.001], [10.325, 6.801, 21.222], [3.255, 9.31, 15.194], [9.675, 3.788, 17.812], [8.676, 5.29, 18.586], [5.075, 7.916, 20.932], [4.358, 3.813, 18.07], [1.551, 0.112, 18.636], [5.267, 8.892, 16.864], [5.076, 9.389, 22.32], [8.587, 5.387, 20.736], [3.326, 0.183, 22.691], [8.573, 7.913, 20.934], [3.251, 2.435, 17.089], [3.206, 9.394, 18.046], [7.408, 4.602, 12.75], [6.822, 8.242, 22.748], [5.076, 2.667, 20.928], [6.828, 5.432, 22.691], [5.076, 4.138, 22.319], [2.39, 5.634, 15.424], [8.543, 10.354, 13.987], [10.329, 5.432, 22.695], [3.326, 5.434, 22.693], [3.327, 8.243, 22.746], [8.587, 0.136, 20.736], [1.578, 5.386, 20.736], [10.328, 0.181, 22.693], [1.464, 7.18, 18.182], [1.915, 3.815, 16.302], [8.577, 2.664, 20.933], [2.933, 7.154, 16.571], [0.612, 8.932, 18.283], [3.233, 6.464, 13.588], [1.576, 7.914, 20.935], [6.241, 0.923, 14.755], [4.411, 0.31, 14.326], [3.325, 6.803, 21.22], [6.824, 6.803, 21.222], [1.577, 9.388, 22.321], [4.312, 4.948, 15.11], [6.283, 3.415, 16.157], [2.211, 0.45, 13.788], [5.081, 0.14, 20.735], [10.328, 2.991, 22.743], [8.577, 9.387, 22.321], [6.825, 2.993, 22.744], [1.579, 2.664, 20.931], [1.579, 4.137, 22.32], [8.512, 0.179, 18.51], [3.329, 2.992, 22.745], [6.823, 9.412, 18.816], [5.061, 5.581, 18.668], [6.826, 1.554, 21.22], [10.286, 6.474, 19.108], [1.5, 1.398, 17.032], [8.58, 4.138, 22.32], [4.996, 10.296, 18.524], [7.023, 1.485, 18.989], [6.947, 7.882, 17.364], [10.328, 1.551, 21.219], [5.078, 5.388, 20.734], [5.752, 6.12, 16.863], [10.162, 4.036, 12.318], [9.844, 3.332, 13.583], [6.246, 2.86, 17.965], [5.58, 4.823, 15.975], [3.314, 1.308, 19.004], [5.189, 1.34, 17.227], [7.533, 0.922, 13.781], [4.76, 0.191, 12.442], [3.791, 2.0, 10.689], [0.321, 2.17, 14.068], [4.632, 5.96, 13.961], [8.411, 6.37, 16.813], [6.853, 6.78, 19.081], [3.324, 6.614, 19.086], [5.666, 2.071, 15.656], [3.694, 8.567, 16.649], [9.298, 10.108, 15.526]]}, "structure_after_r2SCAN": {"cell_angstrom": [10.5, 10.5, 28.0], "elements": "O O O O O Si Si O Si Si Si Si O O O O O O Si O O O Si O Si Si O Si Si O O O O O O Si O O O O Si O O O O Si Si Si O O O Si Si Si O O O O O O O Si O O O Si O O Si Si O O Hf O O O Hf Hf O O O O Hf O O Hf O O Hf O Hf O O O Hf O O O O O Hf Hf O O O O O O O Hf O O O O O O O Hf Hf Hf Hf O O O O O Hf O O Hf Hf O O Hf Hf O O Hf Hf O Hf Hf O O O Be Ga Be O O Be O O O Be O O O Be Be Ga", "tags": "00011101110100101100001110110011101000110001010010101100001001111000111112211211212111211122221112222112222221121112112221112222221211211211122111111111111111111", "positions_angstrom": [[0.65, 7.372, 8.705], [7.923, 1.244, 8.934], [8.606, 9.774, 5.921], [2.696, 2.912, 12.882], [3.092, 9.932, 10.572], [8.145, 6.566, 9.975], [7.054, 9.508, 6.364], [8.691, 6.774, 13.512], [8.224, 2.794, 9.297], [7.293, 6.361, 12.792], [3.577, 5.791, 7.296], [1.89, 9.448, 14.23], [9.646, 9.429, 8.229], [1.666, 3.479, 5.369], [8.985, 7.909, 10.191], [0.365, 2.667, 7.467], [1.194, 4.315, 10.265], [1.1, 6.049, 13.661], [6.63, 6.561, 7.099], [2.725, 1.775, 6.99], [2.504, 6.864, 6.697], [7.392, 6.573, 8.544], [1.588, 1.697, 12.97], [0.632, 9.344, 15.168], [7.001, 3.335, 12.129], [6.426, 0.661, 8.671], [5.654, 0.272, 10.006], [10.155, 4.18, 10.713], [10.016, 9.482, 6.66], [9.395, 3.806, 5.596], [9.671, 2.822, 9.968], [9.206, 5.353, 10.09], [3.73, 4.509, 11.064], [0.58, 0.2, 6.478], [7.18, 3.306, 10.496], [1.262, 1.297, 7.48], [8.175, 3.65, 7.909], [7.003, 2.709, 5.67], [7.097, 6.605, 11.199], [2.108, 6.582, 11.104], [0.353, 3.848, 6.32], [1.536, 0.612, 8.909], [5.041, 6.431, 7.388], [1.204, 1.176, 11.495], [3.737, 4.37, 6.55], [2.055, 6.962, 12.66], [5.783, 1.675, 5.979], [3.136, 2.977, 5.985], [8.611, 9.057, 16.541], [4.432, 2.27, 5.252], [0.871, 5.992, 16.226], [7.929, 3.869, 6.323], [2.497, 5.232, 10.262], [1.592, 0.046, 10.398], [6.676, 9.743, 7.936], [6.801, 7.912, 6.194], [5.627, 1.62, 7.614], [6.175, 0.134, 5.537], [6.076, 7.021, 13.624], [0.434, 5.36, 6.937], [0.163, 8.031, 6.244], [10.23, 8.512, 9.413], [0.55, 9.34, 10.505], [4.255, 1.781, 14.914], [9.339, 1.023, 16.367], [0.928, 6.899, 7.15], [2.892, 5.455, 8.727], [7.207, 5.324, 6.212], [4.37, 0.333, 10.95], [3.936, 3.096, 11.818], [5.431, 2.959, 12.454], [1.746, 8.515, 12.914], [10.654, 2.585, 16.089], [1.808, -0.084, 20.381], [10.552, 8.022, 22.391], [7.082, 4.103, 18.419], [9.801, 5.856, 14.863], [3.555, 1.333, 20.864], [8.054, 2.333, 12.889], [10.494, 0.803, 18.772], [7.057, -0.037, 22.336], [9.569, 3.921, 14.851], [10.553, 6.582, 20.867], [3.298, 9.15, 15.032], [9.924, 3.608, 17.579], [8.887, 5.12, 18.237], [5.304, 7.696, 20.577], [4.54, 3.657, 17.683], [1.772, -0.1, 18.28], [5.474, 8.864, 16.306], [5.305, 9.169, 21.966], [8.816, 5.168, 20.381], [3.555, -0.036, 22.337], [8.802, 7.694, 20.579], [3.46, 2.247, 16.74], [3.489, 9.162, 17.782], [7.178, 4.73, 12.9], [7.051, 8.022, 22.394], [5.304, 2.448, 20.574], [7.056, 5.212, 22.336], [5.305, 3.919, 21.964], [2.596, 5.466, 15.086], [8.789, 10.318, 13.563], [10.558, 5.213, 22.341], [3.555, 5.214, 22.339], [3.556, 8.024, 22.392], [8.816, -0.084, 20.381], [1.807, 5.166, 20.382], [10.557, -0.038, 22.339], [1.695, 6.937, 17.875], [2.145, 3.624, 15.926], [8.805, 2.445, 20.579], [3.174, 6.932, 16.287], [0.878, 8.701, 17.922], [3.438, 6.58, 13.385], [1.804, 7.694, 20.58], [6.553, 0.836, 14.472], [4.771, -0.059, 14.329], [3.553, 6.584, 20.866], [7.052, 6.583, 20.867], [1.805, 9.169, 21.966], [4.567, 4.897, 14.662], [6.465, 3.31, 15.768], [2.347, 0.424, 13.685], [5.31, -0.08, 20.381], [10.557, 2.772, 22.388], [8.805, 9.168, 21.966], [7.053, 2.773, 22.39], [1.808, 2.445, 20.577], [1.807, 3.918, 21.966], [8.724, -0.019, 18.14], [3.557, 2.772, 22.39], [6.999, 9.196, 18.426], [5.293, 5.378, 18.318], [7.054, 1.335, 20.865], [10.496, 6.285, 18.774], [1.706, 1.22, 16.708], [8.808, 3.918, 21.966], [5.222, 10.131, 18.199], [7.246, 1.284, 18.636], [7.126, 7.714, 16.955], [10.556, 1.332, 20.864], [5.306, 5.169, 20.38], [5.936, 5.986, 16.501], [9.973, 4.098, 12.278], [9.586, 3.124, 13.386], [6.48, 2.648, 17.553], [5.774, 4.708, 15.591], [3.524, 1.114, 18.661], [5.396, 1.172, 16.914], [7.816, 0.924, 13.563], [4.836, -0.122, 12.426], [3.838, 1.86, 10.794], [0.329, 2.074, 13.901], [4.848, 6.172, 13.788], [8.626, 6.241, 16.501], [7.06, 6.594, 18.718], [3.566, 6.398, 18.759], [5.858, 2.059, 15.129], [3.878, 8.374, 16.364], [9.427, 10.002, 15.152]]}, "run_times": ["melt and quench of 2 cells with the learned potential PET-MAD, 64 runs (161 atoms): 1,880 to 5,848 s each on 4 vCPUs (AMD EPYC, Intel Xeon).", "r²SCAN relaxation, 127 runs (161 atoms): 128 to 845 s each on 16 vCPUs (AMD EPYC, Intel Xeon).", "HSE06 single point, 4 runs (161 atoms): 317 to 617 s each on 16 vCPUs (AMD EPYC)."]}